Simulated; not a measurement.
{"formula": "C15H14N2O4", "space_group": "C2/c", "property": "electric field gradients and quadrupole couplings", "method": {"name": "r²SCAN+rVV10", "program": "dft", "known_error": "In our tests on 74 crystals, 83 quadrupole couplings of various elements lay typically 10% from the measured ones, and within 25% four times in five, though small ones can be far off."}, "notes": ["The gradients are for atoms at rest. Vzz is the tensor's principal value of largest size. A coupling is the size of eQVzz/h, for the isotope's tabulated quadrupole moment Q (Stone, IAEA, INDC(NDS)-0833, 2021). A site's number counts its element's sites in the structure's order.", "Our tests had no ²H, and no ¹⁴N in a molecule. Where water or a CH₃, NH₃ or NH₄ group turns, a measured coupling is an average, and can be far smaller.", "The remaining notes are on the crystal's structure and ground state.", "In a crystal of molecules, the gap in r²SCAN+rVV10 was typically 35 to 45% narrower than by G₀W₀ in our tests."], "caution": "Some of these results are doubtful; see the notes after them.", "values": {"sites": {"C1": {"Vzz_1e21_V_per_m2": 0.76, "asymmetry": 0.96}, "C2": {"Vzz_1e21_V_per_m2": 5.1, "asymmetry": 0.08}, "C3": {"Vzz_1e21_V_per_m2": -3.26, "asymmetry": 0.96}, "C4": {"Vzz_1e21_V_per_m2": 2.12, "asymmetry": 0.72}, "C5": {"Vzz_1e21_V_per_m2": 4.08, "asymmetry": 0.11}, "C6": {"Vzz_1e21_V_per_m2": 3.33, "asymmetry": 0.43}, "C7": {"Vzz_1e21_V_per_m2": 3.12, "asymmetry": 0.03}, "C8": {"Vzz_1e21_V_per_m2": 3.59, "asymmetry": 0.59}, "H1": {"Vzz_1e21_V_per_m2": 2.62, "asymmetry": 0.08, "isotope": "2H", "quadrupole_coupling_size_MHz": 0.181, "highest_NQR_line_MHz": 0.139}, "H2": {"Vzz_1e21_V_per_m2": 2.74, "asymmetry": 0.06, "isotope": "2H", "quadrupole_coupling_size_MHz": 0.189, "highest_NQR_line_MHz": 0.145}, "H3": {"Vzz_1e21_V_per_m2": 2.73, "asymmetry": 0.04, "isotope": "2H", "quadrupole_coupling_size_MHz": 0.188, "highest_NQR_line_MHz": 0.143}, "H4": {"Vzz_1e21_V_per_m2": 2.83, "asymmetry": 0.04, "isotope": "2H", "quadrupole_coupling_size_MHz": 0.195, "highest_NQR_line_MHz": 0.148}, "H5": {"Vzz_1e21_V_per_m2": 2.8, "asymmetry": 0.05, "isotope": "2H", "quadrupole_coupling_size_MHz": 0.194, "highest_NQR_line_MHz": 0.148}, "H6": {"Vzz_1e21_V_per_m2": 2.74, "asymmetry": 0.05, "isotope": "2H", "quadrupole_coupling_size_MHz": 0.19, "highest_NQR_line_MHz": 0.144}, "H7": {"Vzz_1e21_V_per_m2": 2.66, "asymmetry": 0.07, "isotope": "2H", "quadrupole_coupling_size_MHz": 0.184, "highest_NQR_line_MHz": 0.141}, "O1": {"Vzz_1e21_V_per_m2": 15.0, "asymmetry": 0.37, "isotope": "17O", "quadrupole_coupling_size_MHz": 9.26, "highest_NQR_line_MHz": 2.71}, "O2": {"Vzz_1e21_V_per_m2": -14.8, "asymmetry": 0.04, "isotope": "17O", "quadrupole_coupling_size_MHz": 9.17, "highest_NQR_line_MHz": 2.75}, "N": {"Vzz_1e21_V_per_m2": -9.78, "asymmetry": 0.33, "Vzz_axis": "at 59° to its shortest bond (to C)", "isotope": "14N", "quadrupole_coupling_size_MHz": 4.83, "highest_NQR_line_MHz": 4.02}}}, "structure": {"cell": {"a": 23.613, "b": 4.776, "c": 11.444, "beta": 99.91}, "sites": [["C", "4e", 0, 0.086, 0.25], ["C", "8f", 0.0161, 0.0833, 0.8617], ["C", "8f", 0.0846, 0.4158, 0.9456], ["C", "8f", 0.129, 0.381, 0.4241], ["C", "8f", 0.1469, 0.3503, 0.3148], ["C", "8f", 0.1528, 0.2047, 0.5168], ["C", "8f", 0.1881, 0.1502, 0.3039], ["C", "8f", 0.2098, 0.0124, 0.9023], ["H", "8f", 0.0194, 0.2144, 0.6205], ["H", "8f", 0.0295, 0.0524, 0.4378], ["H", "8f", 0.0355, 0.222, 0.2363], ["H", "8f", 0.1278, 0.4764, 0.2396], ["H", "8f", 0.1383, 0.2193, 0.6016], ["H", "8f", 0.2028, 0.1181, 0.2201], ["H", "8f", 0.2423, 0.1711, 0.8979], ["O", "8f", 0.0635, 0.2676, 0.8488], ["O", "8f", 0.0684, 0.3891, 0.0403], ["N", "8f", 0.1923, 0.0116, 0.5072]], "relaxed_in": "r²SCAN+rVV10", "starting_structure": "a measured one from the Crystallography Open Database"}, "ground_state": {"method": "r²SCAN+rVV10", "program": "dft", "energy_above_hull_meV_per_atom": 224, "magnetic_order": "none"}, "notes_on_the_results": {"notes": ["By Löwdin's projections, N's p orbital along the axis of Vzz holds 1.62 electrons, and the two across it 1.14 each on average. These counts move charge from anions to cations, so they compare only between sites with like neighbours, and to about 0.03 electron. In our tests such counts followed large changes of a gradient, but not always those of about 10%.", "Where the asymmetry is near 1, Vzz's sign and axis say little.", "The remaining notes are on the crystal's structure and ground state.", "Its volume ends 5% smaller than in the measured structure from which it began. The calculation leaves out thermal and zero-point expansion."]}, "run_times": {"this_property": ["r²SCAN+rVV10 single point with electric field gradients (70 atoms, 80 k-points): 16 s on 16 vCPUs (AMD EPYC).", "r²SCAN+rVV10 single point (70 atoms, 80 k-points): 65 s on 16 vCPUs (Intel Xeon).", "Together these used 22 vCPU-minutes."]}}